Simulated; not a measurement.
{"formula": "ZrSbS4", "space_group": "C2/m", "property": "optical response and colour of a metal", "method": {"name": "r²SCAN+rVV10", "program": "dft", "known_error": "In our tests on 21 metals, its reflectance near 633 nm missed the measured one by 4 percentage points in the median, but by 19 to 28 in copper, TiN and AuAl₂, and in an earlier test by 38 in VN."}, "notes": ["The spectrum is that of independent particles, without local fields or spin–orbit coupling. The free electrons' damping isn't calculated, but taken as 0.1 eV. The transitions between bands are smeared by 0.1 eV, and their lifetimes, which would smooth peaks and dips, are left out.", "A reflectance is a flat surface's at normal incidence, and the colour is that of its mirror reflection in daylight. They and ε are means over polarisations. The film is free-standing and has that mean ε, and the sunlight is AM1.5G. The sphere is far smaller than the wavelength, and a value for a range is a mean over photon energy. The dip is the lowest clear local minimum from 390 to 750 nm, and its place is only rough.", "Local fields would change ε most for light polarised perpendicular to its layers.", "The lowest plasmon is taken as the first energy at which ε₁ rises through zero with an ε₂ under 2, or under 5 if that zero is sharp. The strongest peak of energy loss can lie far higher."], "structure": {"cell": {"a": 13.412, "b": 3.677, "c": 6.515, "beta": 118.96}, "sites": [["Zr", "2a", 0, 0, 0], ["Sb", "2d", 0, 0.5, 0.5], ["S", "4i", 0.1255, 0, 0.4509], ["S", "4i", 0.3782, 0, 0.0461]], "relaxed_in": "r²SCAN+rVV10", "starting_structure": "a calculated one from the Alexandria database"}, "values": {"unscreened_plasma_energy_of_free_electrons_eV": 2.9, "least_unscreened_plasma_energy_over_polarisations_eV": 1.06, "polarisation_of_plasmon_and_onset": "in the direction in which the crystal conducts best", "lowest_plasmon_eV": 1.13, "interband_onset_eV": 1.23, "width_of_clear_window_above_plasmon_eV": 0.1, "reflectance_percent": {"450 nm": 24, "550 nm": 36, "633 nm": 32, "650 nm": 31}, "permittivity_at_633_nm": {"ε1": 11, "ε2": 5.7}, "dip_in_reflectance": {"wavelength_nm": 420, "reflectance_percent": 22}, "interband_ε2": {"0.5 eV": 0.0, "0.75 eV": 0.16, "1 eV": 0.32, "1.25 eV": 0.89, "1.5 eV": 2.1, "2 eV": 6.2, "3 eV": 3.0, "5 eV": 9.5}, "colour_CIELAB": {"L*": 65, "a*": -8, "b*": 13, "C*": 16}, "sunlight_absorbed_by_an_opaque_piece_percent": 69, "daylight_through_a_10_nm_film_percent": 46, "width_of_hyperbolic_range_eV": 0.65, "absorption_of_a_small_sphere_in_water_um2_per_um3": {"400 to 700 nm": 10, "700 to 1350 nm": 5.1}, "mean_interband_ε2_from_800_to_2500_nm": 0.66}, "ground_state": {"method": "r²SCAN+rVV10", "program": "dft", "energy_above_hull_meV_per_atom": 90, "magnetic_order": "none"}, "notes_on_the_results": {"notes": ["The free electrons' plasma energy is 2.90 eV (4.0 along c, 2.8 along b and 1.1 perpendicular to the bc plane). The plasmon is given for light polarised in the direction in which the crystal conducts best. With the transitions between bands, the lowest plasmon lies at 1.13 eV, where that polarisation's ε₁ rises through zero and ε₂, with the free electrons' part, is 1.6.", "Up to 8 eV, the mean ε₂ of the transitions between bands has local peaks of 8.5 at 2.2 eV and 13 at 5.7 eV. For light polarised in the direction in which the crystal conducts best, the ε₂ of the transitions between bands first reaches 1 at 1.23 eV. It stays under 1 from the plasmon up to 1.23 eV, which is a clear window of 0.10 eV, less than the transitions are smeared by.", "At 633 nm, by axis, ε is 8.5 + 1.6i at 39° from a, 11 + 9.4i at 10° from c and 12 + 6.0i along b. Depending on the polarisation, the reflectance runs from 25 to 37%, a contrast of 13 points by the unrounded values.", "Between 0.5 and 5 eV, a small sphere of it in water absorbs with its most prominent peak at 1.02 eV, where its cross-section for each volume is 21 μm² per μm³ and ε is −3.4 + 1.8i for the polarisation that absorbs most. By 5 eV that cross-section has risen further, to 28. The sphere's plasmon needs ε₁ near −3.5 and a small ε₂.", "From 0.42 eV to 1.07 eV the crystal is hyperbolic: ε₁ is negative for one polarisation and positive for another, and in both larger in size than ε₂. The loss matters least at 0.67 eV, where ε is −24 + 5.3i along c and 5.6 + 0.53i perpendicular to the bc plane. Its lower end is set by the positive ε₁, and just beyond it ε is 1.5 + 1.5i perpendicular to the bc plane. Its upper end is set by the negative ε₁, and just beyond it ε is −1.5 + 1.6i along c."]}, "run_times": {"this_property": ["r²SCAN+rVV10 single point with independent-particle optics (6 atoms, 480 k-points, 240-point k-mesh for the optics, 71 bands, k·p interpolation between the k-points): 53 s on 4 vCPUs (AMD EPYC)."]}}